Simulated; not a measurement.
{"formula": "U3Si", "space_group": "I4/mcm", "property": "relaxed structure and ground state", "method": {"name": "PBE0", "program": "dft", "in_general": "The crystal is relaxed with density functional theory in a plane-wave PAW code, using PBE0, a hybrid functional with a quarter of exact exchange, with spin. DFT starts from a learned potential's guess (PET-MAD or PET-OMat) where that lies near the starting structure, and from the starting structure too where the guess goes far. A few collinear magnetic orders are tried wherever a moment survives, and the relaxation keeps the starting symmetry unless such an order lowers it. All this is at 0 K, for perfectly ordered crystals, without zero-point energy, spin–orbit coupling, a Hubbard U or long-range dispersion forces. Here r²SCAN relaxes each crystal first and searches its magnetic orders. PBE0 then relaxes it again on a coarser k-mesh, and its energy is corrected to the usual mesh by the change that r²SCAN shows between the two. In HSE06, where we tested it, that leaves an error of about 2 meV per atom in an insulator, and up to 20 in a metal. Where both functionals give a crystal no moments and a gap of over 0.15 eV, and r²SCAN shows that the coarser mesh displaces its structure, that is corrected in the same way.", "caveats": ["Elemental U has several states of the f electrons in PBE0, and we haven't checked that the lowest is found. So a formation energy is less sure than usual.", "The moments on uranium are the spins alone, without the orbital moment, which opposes the spin and is usually as large or larger. The real moments on uranium, and their order, may be quite different, and in many such metals they vanish."]}, "notes": ["The moments on uranium are the spins alone, without the orbital moment, which opposes the spin and is usually as large or larger. The real moments on uranium, and their order, may be quite different, and in many such metals they vanish.", "Uranium has no stable isotope, so this crystal is radioactive.", "PBE0 began from r²SCAN's result, and ran on a coarser k-mesh. Its energy is corrected to the usual mesh by the change that r²SCAN shows between the two, which in a metal leaves it uncertain by 5 to 20 meV per atom.", "Elemental U has several states of the f electrons in PBE0, and we haven't checked that the lowest is found. So a formation energy is less sure than usual."], "caution": "Some of these results are doubtful; see the notes after them.", "values": {"volume_Å3_per_atom": 18.64, "density_g_per_cm3": 16.53, "formation_energy_eV_per_atom": -0.316, "band_gap_eV": 0.0, "magnetic_order": "ferrimagnetic", "net_spin_moment_μB_per_formula_unit": 0.04, "largest_atomic_spin_moment_μB": 0.3}, "structure": {"cell": {"a": 5.892, "c": 8.592}, "sites": [["U", "4b", 0, 0.5, 0.25], ["U", "8h", 0.2177, 0.7177, 0], ["Si", "4a", 0, 0, 0.25]], "relaxed_in": "PBE0", "starting_structure": "a measured one from the Crystallography Open Database", "before_relaxation": {"space_group": "I4/mcm", "cell": {"a": 6.033, "c": 8.69}, "sites": [["U", "4b", 0, 0.5, 0.25], ["U", "8h", 0.226, 0.726, 0], ["Si", "4a", 0, 0, 0.25]]}}, "measured": ["Measured at an unlisted temperature: a = 6.033 Å and c = 8.690 Å (Kimmel and Nadiv, Acta Crystallographica B 31, 1351, 1975; COD 2106537). The relaxed volume is 5.7% smaller. In the measured cell, the relaxed fractional coordinates put every atom within 0.08 Å of its measured place."], "notes_on_the_results": {"notes": ["Relaxed U₃Si: space group I4/mcm, 8 atoms in the primitive cell, 18.64 Å³ per atom, 16.53 g/cm³", "Neighbours: U1 has 8 U (4 at 2.81 and 4 at 3.19 Å) and 4 Si at 2.95 Å [cuboctahedron]. U2 has 9 U (8 at 2.81 to 3.19 and 1 at 3.63 Å) and 4 Si at 3.00 Å. Si has 12 U (4 at 2.95 and 8 at 3.00 Å) [cuboctahedron].", "Formation energy: −0.316 eV per atom, from α-U (space group Cmcm) and Si (space group Fd-3m).", "Magnetism: ferrimagnetic, with a net moment of 0.04 μB per formula unit (μ₀M = 0.006 T). Spins are parallel out to 4.20 Å, and opposed in all of the U2–U2 pairs at 4.33 Å and in none at 4.70 Å. The moments within atomic spheres, whose radii are about 0.4 of each atom's shortest bond and so grow with it, are U1 −0.10; U2 0.30 and −0.18 μB. r²SCAN puts a state with other moments lower, but this is the lowest that PBE0 reached. In r²SCAN itself, the best order with opposed spins lies 4.0 meV per magnetic atom above parallel spins.", "A second start, with a U on the open shells, didn't converge in at least one of the states that were compared. So a lower state may have been missed, which can lie 0.2 eV per atom below this one.", "r²SCAN had relaxed the crystal to 19.06 Å³ per atom.", "Band gap (PBE0): none, so it is a metal."]}, "run_times": {"this_calculation": ["r²SCAN single point, 20 runs: from 7 s (8 atoms, 108 k-points) to 5.2 min (8 atoms, 200 k-points, spin-polarised, light settings) on 4 vCPUs, summing to 31 min.", "r²SCAN single point, 5 runs (16 atoms, spin-polarised): from 38 s (100 k-points, light settings) to 2.0 min (300 k-points) on 16 vCPUs (AMD EPYC), summing to 5.8 min.", "r²SCAN relaxation, 3 runs (spin-polarised): from 85 s (8 atoms, 7×7×7 k-mesh, 7 steps) to 4.9 min (16 atoms, 300 k-points, 5 steps) on 16 vCPUs (AMD EPYC), summing to 8.0 min.", "PBE0 single point, 4 runs (spin-polarised): from 5.2 min (8 atoms, 108 k-points) to 25 min (16 atoms, 54 k-points) on 16 vCPUs (AMD EPYC), summing to 61 min.", "PBEsol+U single point, 4 runs (spin-polarised): from 9 s (8 atoms, 16 k-points) to 86 s (16 atoms, 8 k-points) on 4 vCPUs (AMD EPYC), summing to 2.4 min.", "PBEsol+U search for the lowest filling of the orbitals, 2 runs (spin-polarised, light settings): 3.4 min (8 atoms, 16 k-points) and 3.7 min (16 atoms, 8 k-points) on 4 vCPUs (AMD EPYC).", "PBE0 single point, with its SCF unconverged, 4 runs (spin-polarised): from 59 s (8 atoms, 108 k-points) to 5.2 min (16 atoms, 54 k-points) on 16 vCPUs (AMD EPYC), summing to 10 min.", "PBE0 relaxation, 3 runs (spin-polarised): from 13 min (8 atoms, 108 k-points, 6 steps) to 64 min (16 atoms, 54 k-points, 8 steps) on 16 vCPUs (AMD EPYC), summing to 92 min.", "Together these used 50 vCPU-hours."]}}